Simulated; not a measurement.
{"formula": "Ru(CO)3(BF4)2·3H2O", "space_group": "R-3", "property": "Bader charges", "method": {"name": "r²SCAN+rVV10, with Bader's analysis of the density", "program": "our DFT code", "known_error": "In our tests on over 100 crystals, our DFT code's and VASP's mean charges of an element differed by 0.01 e in the median, and by about 0.3 e at most, in perchlorates, where our DFT code's match a calculation with all the electrons."}, "notes": ["Sites are numbered by element in the order of the structure's list, and are given only where an element's atoms differ by 0.05 e or more.", "A Bader charge is not an oxidation state: in a salt it's usually smaller, and in an alloy it also counts how the atoms share the space.", "Our own script averages the atoms' charges, and gives any maximum of the density on a bond between two like atoms of a non-metal or metalloid to those atoms.", "The remaining notes are on the crystal's structure and ground state.", "In a crystal of molecules, the gap in r²SCAN+rVV10 was typically 35 to 45% narrower than by G₀W₀ in our tests."], "values": {"mean_charges_e": {"Ru": 1.32, "H": 0.66, "B": 2.52, "C": 1.14, "O": -1.15, "F": -0.86}, "charges_of_unlike_sites_e": {"O1": -1.12, "O2": -1.18}, "mean_basin_volumes_Å3": {"Ru": 12.3, "H": 1.6, "B": 1.0, "C": 8.6, "O": 16.6, "F": 14.6}}, "structure": {"cell": {"a": 7.405, "c": 34.06}, "sites": [["Ru", "6c", 0, 0, 0.0804], ["H", "18f", 0.0411, 0.4488, 0.3852], ["H", "18f", 0.0492, 0.4298, 0.6369], ["B", "6c", 0, 0, 0.2234], ["B", "6c", 0, 0, 0.3555], ["C", "18f", 0.0941, 0.57, 0.7793], ["O", "18f", 0.0486, 0.4852, 0.2015], ["O", "18f", 0.0861, 0.5685, 0.6272], ["F", "6c", 0, 0, 0.1829], ["F", "6c", 0, 0, 0.3144], ["F", "18f", 0.0308, 0.839, 0.3693], ["F", "18f", 0.0441, 0.848, 0.2378]], "relaxed_in": "r²SCAN+rVV10", "starting_structure": "a measured one from the Crystallography Open Database"}, "ground_state": {"method": "r²SCAN+rVV10", "program": "our DFT code", "energy_above_hull_meV_per_atom": 15, "magnetic_order": "none"}, "notes_on_the_results": {"notes": ["The remaining notes are on the crystal's structure and ground state.", "Its volume ends 6% smaller than in the measured structure from which it began. The calculation leaves out thermal and zero-point expansion."]}, "run_times": {"this_property": ["Our DFT code, r²SCAN+rVV10 single point with Bader charges (52 atoms, 81 k-points): 50 s on 16 vCPUs (Intel Xeon)."]}}